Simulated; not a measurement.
{"formula": "Y2ZrRh3", "space_group": "P-3m1", "property": "plasma frequency and Fermi velocity", "method": {"name": "r²SCAN", "program": "The DFT code and BoltzTraP2 26.3.1", "known_error": "In our tests on 28 metals, its plasma frequencies missed the measured ones by 13% in the median and were mostly too high, most of all in the magnets Fe and FeSn, at 1.7 and 2.6 times the measured."}, "notes": ["BoltzTraP2 interpolated the bands from 553 irreducible k-points. The sums over the Fermi surface are at 300 K, without spin–orbit coupling. The plasma frequency is Drude's, unscreened. All electrons are taken to have one mean free path λ, which isn't calculated. Correlations that make electrons heavier are left out."], "structure": {"cell": {"a": 4.743, "c": 5.91}, "sites": [["Y", "2d", "1/3", "2/3", 0.3352], ["Zr", "1a", 0, 0, 0], ["Rh", "1b", 0, 0, 0.5], ["Rh", "2d", "1/3", "2/3", 0.8585]], "relaxed_in": "r²SCAN", "starting_structure": "a calculated one from the Alexandria database"}, "values": {"plasma_frequency_eV": 4.6, "rms_fermi_velocity_1e5_m_per_s": 5.31, "resistivity_times_mean_free_path_1e-16_ohm_m2": 13.4, "lowest_plasma_frequency_eV": 4.44, "highest_plasma_frequency_eV": 4.68, "resistivity_times_mean_free_path_along_best_axis_1e-16_ohm_m2": 13.0, "resistivity_times_mean_free_path_along_worst_axis_1e-16_ohm_m2": 14.4}, "ground_state": {"method": "r²SCAN", "program": "dft", "energy_above_hull_meV_per_atom": 34, "magnetic_order": "none"}, "notes_on_the_results": {"notes": ["The plasma frequency is 4.68 eV in the ab plane and 4.44 along c, with a root mean square of 4.60. On their own k-mesh, these sums have 0.55 states per eV and atom at the Fermi level.", "The resistivity times λ is 13.0 × 10⁻¹⁶ Ω m² in the ab plane and 14.4 along c, with a harmonic mean of 13.4."]}, "run_times": {"this_property": ["r²SCAN single point with band energies, 2 runs (6 atoms, 525 k-points): 14 s (bands at 94 k-points) and 18 s (bands at 210 k-points) on 4 vCPUs (AMD EPYC).", "r²SCAN single point with band energies, 3 runs (6 atoms, 525 k-points): from 8 s (bands at 320 k-points) to 11 s (bands at 553 k-points) on 16 vCPUs (AMD EPYC), summing to 29 s.", "BoltzTraP2, band interpolation and Boltzmann transport, 3 runs (6 atoms): from 5 s (4 bands, 94 irreducible k-points) to 8 s (5 bands, 553 irreducible k-points) on 4 vCPUs (Intel Xeon), summing to 20 s.", "Together these used 11 vCPU-minutes."]}}